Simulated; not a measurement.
{"title": "Infrared bands before and after a step. Dissociative adsorption, on bare rutile TiO₂(110): HfCl₄ dissociates at its bond to Cl", "sort": "dissociative adsorption", "process": "Steps of this sort occur in chemical vapour and atomic layer deposition. These molecules and this surface are one of many combinations that were calculated for comparison, and need not be a working process.", "equation": "HfCl₄ → HfCl₃* + Cl*", "notation": "A star marks what is bound to the surface.", "surface": "bare rutile TiO₂(110)", "molecules": ["HfCl₄, hafnium tetrachloride"], "series": [{"series": "on several surfaces: HfCl₄ dissociates at its bond to Cl", "what_changes": "the surface", "here": "bare rutile TiO₂(110)"}, {"series": "on bare rutile TiO₂(110): MCl₄ dissociates at its bond to Cl", "what_changes": "the central atom M", "here": "Hf"}, {"series": "on bare rutile TiO₂(110): HfL₄ dissociates at its bond to L", "what_changes": "the ligand L", "here": "Cl"}], "method": {"structures": "The slab was cut from the bulk crystal, with 3 trilayers, of which the lowest is held. Its back has split water, which stands in for the crystal below. The cell has r²SCAN+rVV10's own lattice constants. Binding on this face swings with the number of layers. On the bare slab, split water is bound about 0.1 eV (8%) more strongly than the mean for six and seven layers, and NH₃ within 2% of it. The slab's highest filled level lies in its lower half, about 0.3 eV inside the upper half's gap. A learned potential (or in a few steps a rule) proposed the step's product, and r²SCAN+rVV10 in our DFT code relaxed it and the surface before the step. Lower forms may exist. The periodic cell is 10.97 by 10.97 Å at 72°, with about 10 Å of vacuum along z. For this record each method relaxed all but the 54 held atoms again, in that same cell, by our quasi-Newton optimiser on VASP's forces, to 0.015 eV/Å unless a doubt says otherwise.", "dft": "Plane-wave PAW DFT in VASP 6.6.1, with a cutoff of 520 eV, a 2×2 mesh of k-points shifted from Γ by 0.5 and 0.5 of a step, Gaussian smearing of 0.01 eV, a dipole correction, and no spin unless a note says so. A value is r²SCAN+rVV10's unless it names another method.", "vibrations": "Each method's force constants are from central differences of its forces, at ±0.03 Å, or ±0.015 Å for an H on C, N, O, F or another H. Only the atoms whose positions are listed move: the added and the reacting groups, some other groups whose bond to H the step stretches, shortens or turns, and some of the atoms that hold them. The others are held in place, and atoms that a translation of the slab relates share their constants.", "bands": "A band gathers nearby modes with one assignment, and gives their summed intensity and their mean wavenumber, weighted by the intensities of r²SCAN+rVV10's modes. Another method's modes, and those with every moving H replaced by D, are matched by overlap, and left out where that is poor. Modes under 300 cm⁻¹ aren't given, nor the slab's own, nor most that are dark because like groups move out of phase. A band's coupling is the kinetic energy that the held neighbours would have as free masses, as a share of its own. It's stated from 4%, where the band is less sure, and the band is left out from 8%, or from 30% for a ligand's own motion. Some that are given still lie among the slab's own phonons, and would mix with them.", "assignments": "Our code makes the assignments, by each bond's share of the potential energy and the bends' kinetic energies. Shares are rough for bends, and for bonds in a ring or a bridge, so a name with a share under half is unsure too. “On” lists a group's bonded neighbours, and a dash says nothing of a bond's order. Symmetric and antisymmetric compare a bridge's bonds to like atoms, and otherwise the like bonds of the atom that is named first. A skeletal bend changes the directions of the named atom's bonds to heavy atoms. Its share is scaled down above 1100 cm⁻¹, where such motion is mostly recoil.", "intensities": "An intensity is the usual double-harmonic one, per mole of cells, for only the named directions of the field. The normal one is from the slope of the whole cell's dipole, so it includes the slab's screening, and is that for a field in the vacuum. The in-plane one sums both directions, from PBEsol's Born charges by perturbation theory, with no dipole correction. These are rough on so few k-points, and what their sum misses zero by is taken off the slab's own heavy atoms. "}, "known_errors": ["Against 27 measured bands of groups on oxides and nitrides, mostly as powders or films, r²SCAN+rVV10's wavenumbers (with anharmonicity for stretches of H, and otherwise harmonic) are a median 1.5% off, or 27 cm⁻¹, with 11 too high. 25 are within 6%, and the worst is 9% off. Of 24 differences of 20 cm⁻¹ or more between like bands, 19 have the right sign, and their median error is 60%. 2 more measured bands couldn't be matched with a calculated one. 1 hadn't finished, and couldn't turn the verdict. That missed our marks, which were a median of 2.5%, nine in ten within 6%, four signs in five, and differences to 50%.", "Intensities weren't checked on surfaces. In 21 measured bands of 8 small gases, r²SCAN+rVV10's are a median 18% off, and lie between 0.7 and 1.6 times the measured ones, which are themselves unsure by 10 to 20%.", "On 10 structures, letting one more shell of atoms move moved the bands above 1200 cm⁻¹ by a median of under 0.1% (at most 0.9%), and moved or split the lower ones by a median 0.7% (at most 7.4%). The former's intensities of over 10 km/mol changed by a median of under 1% (at most 87%).", "On 10 structures, a cutoff of 800 eV with finer grids (or on a metal a finer k-mesh and semicore shells) moved the bands above 1200 cm⁻¹ by a median 0.4% (at most 0.9%), and moved or split the lower ones by a median 0.2% (at most 2.1%). The former's intensities of over 10 km/mol changed by a median 3% (at most 25%).", "Wavenumbers are unscaled, and are for this one structure at rest, with its periodic images moving in phase. Overtones, Fermi resonances, line widths, temperature, other conformers and sites, and coupling to groups that are held are all left out."], "after_the_step": {"moving_atoms": "HfTi₆O₃Cl₄", "modes_given": "1 of 42", "bands": [{"assignment": "skeletal bend at Ti on six O", "at": "Ti103", "share_percent": 40, "mixed_with": "symmetric Hf–O stretch of O on Hf and two Ti (22%)", "modes": 1, "harmonic_per_cm": {"r²SCAN+rVV10": 705, "rev-vdW-DF2": 690, "PBEsol": 688}, "normal_intensity_km_per_mol": {"r²SCAN+rVV10": 110, "rev-vdW-DF2": 95, "PBEsol": 95}, "in_plane_intensity_km_per_mol": {"PBEsol": 73}}], "strongest_left_out_for_their_coupling": ["skeletal bend at Ti on six O", "antisymmetric Ti–O stretch of O on Hf and three Ti", "skeletal bend at Ti on Cl and five O", "Hf–Cl stretch of Cl on Hf", "symmetric Hf–Cl stretch of Cl on Hf and Ti", "Ti–Cl stretch of Cl on Ti"], "agreement": "rev-vdW-DF2's wavenumbers lie a mean 2.1% below r²SCAN+rVV10's. PBEsol's wavenumbers lie a mean 2.4% below r²SCAN+rVV10's.", "positions_Å": "Ti97 3.33 10.41 13.50; Ti98 5.75 12.20 13.48; Ti100 -0.54 15.69 13.89; Ti103 2.51 14.06 13.29; Ti104 5.02 15.69 13.76; Ti108 0.21 12.15 13.75; O109 3.78 12.33 13.71; O121 1.57 13.05 14.80; O122 3.76 14.65 14.81; Hf127 3.31 12.98 15.88; Cl128 -0.43 15.67 16.09; Cl129 2.74 13.74 17.99; Cl130 3.06 10.50 16.06; Cl131 5.73 12.46 16.07"}, "notes": ["No bands were calculated before the step, where the reacting site has only bare atoms."], "run_times": ["r²SCAN+rVV10 relaxation in VASP, after a rough warm-up in PBEsol (131 atoms): 5,899 s on 32 vCPUs (AMD EPYC).", "r²SCAN+rVV10 force constants and dipole derivatives by finite differences in VASP, after a rough warm-up in PBEsol, 7 runs (131 atoms): 11,011 to 21,131 s each on 32 vCPUs (AMD EPYC).", "rev-vdW-DF2 relaxation in VASP, after a rough warm-up in PBEsol (131 atoms): 5,610 s on 32 vCPUs (AMD EPYC).", "rev-vdW-DF2 force constants and dipole derivatives by finite differences in VASP, after a rough warm-up in PBEsol, 4 runs (131 atoms): 7,427 to 15,941 s each on 32 vCPUs (AMD EPYC, Intel Xeon).", "PBEsol relaxation in VASP, after a rough warm-up in PBEsol (131 atoms): 3,589 s on 32 vCPUs (AMD EPYC).", "PBEsol force constants and dipole derivatives by finite differences in VASP, after a rough warm-up in PBEsol, 4 runs (131 atoms): 6,295 to 16,050 s each on 32 vCPUs (AMD EPYC, Intel Xeon).", "PBEsol Born charges by perturbation theory in VASP, after a rough warm-up in PBEsol (131 atoms): 18,869 s on 32 vCPUs (AMD EPYC)."]}